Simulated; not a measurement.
{"title": "A matched pair for the selective deposition of Mo: Mo(C₆H₆)₂, with BuSH as the inhibitor, on TiN(100) and on SiO₂", "precursor": "Mo(C₆H₆)₂ [bis(benzene)molybdenum]", "inhibitor": "BuSH [butanethiol]", "co-reactant": "H₂ [hydrogen]", "series": ["Selective deposition: each precursor, after BuSH [butanethiol], on two surfaces. The first is bare TiN(100), and the second is amorphous SiO₂ with 4.1 OH per nm²", "Selective deposition: Mo(C₆H₆)₂ [bis(benzene)molybdenum], after each inhibitor, on two surfaces. The first is bare TiN(100), and the second is amorphous SiO₂ with 4.1 OH per nm²"], "method": "Plane-wave PAW DFT, on periodic slabs. Learned potentials quenched any glass and proposed the poses and paths, and r²SCAN+rVV10 refined the lowest, so it gives the structures, bond lengths and charges. The other functionals' energies are single points on those structures, with hybrids only where the slab has a gap. A lower pose or path may exist, and only a few sorts of first reaction were searched. On a layer those were up to three sorts at what is left of the surface, and one attack on the inhibitor.", "known_errors": "Such calculations failed our test of whether they predict a measured selectivity. A kinetic rule, which we fixed beforehand, turned their energies into a call of growth on one surface, on the other, or with no selectivity. It was right for 22 of 50 published cases (44%), where always saying “no selectivity” is right for 25. Of the 25 selective cases it got 6 and had 3 backwards, and it called 9 of the other 25 selective. Where all the functionals agreed it was right for 19 of 38. On 24 further cases it got 11, as does that same guess. This tests the slabs, the energies and that rule together, and says nothing of any one energy's accuracy. The simpler comparisons of rates that are given here weren't tested themselves, and neither they nor the methods' agreement should be read as a forecast of whether or where a film grows. Each surface is one small, ideal patch, which is taken to stay as it is. A rate is that of the most reactive site that was found, however scarce, so a face with few such sites can seem as reactive as one with many. Steps, grain boundaries, dirt, later reactions, the precursor's decomposition in the gas and the growth of nuclei are left out, so a ratio of first steps' rates isn't a film's selectivity. This method's transition states missed our check against measurements: r²SCAN+rVV10 put 18 of 19, mostly of small molecules on silicon and metals, lower against the gas than experiments do, and was off by 0.38 eV on average (76% of their mean size, or 3.7 decades in a rate at 250 °C), and rev-vdW-DF2 by 0.30 eV (59%). A second check judged r²SCAN+rVV10's mean errors by pass marks that we fixed beforehand. Its measurements are mostly of small molecules, and its desorptions mostly of weakly bound ones, near 200 K. The 55 free-energy barriers to desorption from metals were 22% off, mostly too high, which passes, but is no better than guessing one value for all (rev-vdW-DF2 was 30% off, mostly too low, and misses). Without Au and Ag r²SCAN+rVV10's error is 32%, which would miss. The 31 on bare oxides and graphite were 18% off, which passes (rev-vdW-DF2 was 29% off, and misses). The 20 prefactors of desorption were 1.5 decades off, mostly too high, which only just passes, but is no better than guessing one value for all. The 16 free-energy barriers to a first reaction on metals were 26% off, mostly too low, which misses (rev-vdW-DF2 was 26% off, mostly too low, and misses). The 14 free-energy barriers to a layer's decomposition on metals were 51% off, mostly too high, which misses, and is no better than guessing one value for all (rev-vdW-DF2 was 50% off, and misses). The worst was four times too high, in a perfect layer that left its fragments no free site, and 3 more layers gave no value. The 10 chances that a precursor reacts at a collision were 4.2 decades off, too high in 8, which misses, and is no better than guessing one value for all (rev-vdW-DF2 was 4.0 decades off, too high in 8, and misses). About half of those references are our estimates from the dose that saturates a face, whereas the calculation is for its best site. The 12 chances that H₂ or CH₄ reacts at a collision with a metal were 1.6 decades off, too high in 12, which passes (rev-vdW-DF2 was 1.0 decades off, too high in 10, and passes). The 43 full layers' densities were 27% off, which misses. On metals the outcome was right for 42 of 43 molecules that react on heating, and 18 of 27 that leave whole, which misses. Another 5 of its slowest cases hadn't ended. No rate was checked for a precursor of Mo, Ru or Hf, on a native oxide, or for any precursor on a layer. The SiO₂ slab isn't in its lowest form. The values here count from the slab as it was prepared, unless they say otherwise.", "definitions": "Energies are electronic ones, in eV, with no zero-point term. A binding energy, a top and a reaction energy count from the surface and the molecule apart, and are negative where they lie lower. A reaction's top is its highest saddle, or what stands in for one, and its products may lie higher still. Its barrier is that top above the whole molecule's bound state, as it's given. No barrier was searched between that state and the gas or a path's start, so the desorption barrier is taken as the binding's size. A reaction's values are those of the site where its path was followed, and its product may lie lower at another. A table of the fastest reaction's rates takes each method's own fastest at each temperature. But on a layer each reaction's way in from the gas was followed too, and gives the top where it's the harder step. A layer's loss counts from the intact layer, with any co-reactant apart. It's that of one of the better-held molecules, so a weaker one may go sooner, and the last ones later. A method that has no value for it is given r²SCAN+rVV10's in the fates. Those and the uptakes are a freshly dosed layer's, before any co-reactant. A star marks what is bound to the surface, and ·H a molecule or ligand that has taken up a hydrogen.", "rates": {"about": "Rates are by transition-state theory, from each named method's energies on r²SCAN+rVV10's structures, with a value for each temperature. The spread is the range of the methods' logarithms. rev-vdW-DF2 and optB88-vdW are close kin, so their agreement shows little. Gases are ideal, with their translation, rigid rotation, symmetry number and spin. Calculated vibrations are r²SCAN+rVV10's harmonic ones, of the whole molecule and of the surface's light atoms that it engages. A small imaginary one counts as real, and any under 50 cm⁻¹ is raised to that. Estimated vibrations come from a rule of ours, which turns a gas's rigid motions into soft vibrations and is fitted to calculated ones, so their prefactors are only typical ones. On 919 calculated states, most of them outside that fit, it misses the free energy's thermal part by 12% on average (about 13-fold in a rate at 280 °C), and by far more with bulky ligands, so it's shifted to match a like calculated state where there is one. For a bulky precursor that is bonded or reacting on an insulator's layer, that shift instead comes from fits of ours to how tightly its structure is held, made on about 4,000 calculated states. With each face left out in turn, they miss those states' thermal part by 5% on average (about threefold in a rate at 250 °C). They're less sure in the most crowded states, and at a top that is no saddle. On a conductor's layer the same fits are used, and are less sure, since they were made on insulators. They're corrected there by half of their mean miss on the clean face, for that precursor or else for others. Every site is taken to cover 0.2 nm², to match the calculated one, to ignore its neighbours and to trap each molecule that strikes it while it's empty. Desorption follows from that by detailed balance. “At once” marks a constant over kT/h, about 10¹³ s⁻¹, where this theory fails and no spread is given. A reaction's rate is how fast an unreacted site is converted for good, if that were its only reaction. A product can fall back until its by-product leaves, or until a further step uses it up, which is assumed to take a second. Only the time that a site spends unreacted is counted, so a rate can exceed that step's. A layer's group that leaves as a molecule counts as lost only once it's in the gas. An H atom that splits off an arriving molecule on a metal is assumed not to return. The rate includes the wait for a molecule, so it can't exceed the collisions, and methods that all reach that limit may still differ on the barrier. Tunnelling, other conformers and a weakly bound molecule's free gliding are left out, so the spread isn't the whole error. These are single steps on an ideal face, and not rates of growth.", "celsius": [150, 250, 350], "pressures_Pa": {"precursor": 10, "inhibitor": 100, "co-reactant": 100}}, "surfaces": {"TiN(100)": {"is": "bare TiN(100)", "work_function_eV": {"r²SCAN+rVV10": 2.79}}, "SiO₂": {"is": "amorphous SiO₂ with 4.1 OH per nm²", "note": "This is one patch of 1.5 nm² of one glass, whose sites differ from each other and from other patches'. It has strained small rings, and hollows about 5 Å deep.", "slab's_band_edges_from_the_vacuum_eV": {"r²SCAN+rVV10": {"highest_filled": -8.15, "lowest_empty": -1.93}, "HSE06-D3(BJ)": {"highest_filled": -9.09, "lowest_empty": -1.75}}}}, "precursor_on_the_clean_surfaces": {"TiN(100)": {"cell": "1.16 nm², 104 atoms before the gas, 3×3 k-points and 510 eV", "whole_molecule": {"held_by": "no bond or hydrogen bond, going by distances", "shortest_distances_Å": {"its C to the face's Ti": 3.1}, "bader_charge_of_the_bound_molecule_e": -0.06, "binding_energy_eV": {"r²SCAN+rVV10": -0.91, "rev-vdW-DF2": -0.72, "optB88-vdW": -0.88, "spread": "0.19 eV (21%)"}, "vibrations": "calculated", "desorption": {"log10_prefactor_per_second_at_250_C": 16.1, "log10_rate_constant_per_second": {"r²SCAN+rVV10": [6.4, 8.3, 9.5], "rev-vdW-DF2": [8.7, 10.1, 11.0], "optB88-vdW": [6.7, 8.5, 9.7], "spread": [2.3, 1.8, 1.5]}}}, "fastest_reaction_by_r²SCAN+rVV10_at_250_C": {"equation": "Mo(C₆H₆)₂ → C₁₂H₁₁Mo* + H*, by C–H scission, on the face's metal atoms", "doubts": ["Some of these results are doubtful; see the notes after them."], "sort": "scission of one of its C–H bonds on the face's metal atoms", "lengths_at_its_top_Å": {"C–H, parting": 1.66}, "bader_charge_of_the_gas's_atoms_at_its_end_e": -0.66, "reaction_energy_eV": {"r²SCAN+rVV10": -2.59, "rev-vdW-DF2": -2.24, "optB88-vdW": -2.53, "spread": "0.35 eV (14%)"}, "vibrations": "calculated", "log10_prefactor_per_second_at_250_C": 12.4, "notes_on_the_results": {"doubts": ["Its reaction energy is that of a lower form of the product, to which no way was calculated."]}}, "other_reactions": [{"equation": "Mo(C₆H₆)₂ → C₁₂H₁₁Mo* + H*, by C–H scission, with the H going to the face's N", "r²SCAN+rVV10": {"reaction_energy_eV": -0.06}, "notes_on_the_results": {"doubts": ["At 250 °C its product mostly falls back."]}}]}, "SiO₂": {"cell": "1.45 nm², 101 atoms before the gas, 1×1 k-points and 540 eV", "whole_molecule": {"held_by": "no bond or hydrogen bond, going by distances", "shortest_distances_Å": {"its Mo to the face's H": 2.81}, "bader_charge_of_the_bound_molecule_e": 0.11, "binding_energy_eV": {"r²SCAN+rVV10": -1.07, "rev-vdW-DF2": -0.94, "optB88-vdW": -1.21, "HSE06-D3(BJ)": -1.13, "ωB97M-V": -1.14, "spread": "0.27 eV (25%)"}, "vibrations": "calculated", "desorption": {"log10_prefactor_per_second_at_250_C": 16.7, "log10_rate_constant_per_second": {"r²SCAN+rVV10": [5.6, 7.7, 9.2], "rev-vdW-DF2": [7.2, 9.0, 10.2], "optB88-vdW": [4.0, 6.5, 8.1], "HSE06-D3(BJ)": [4.9, 7.2, 8.7], "ωB97M-V": [4.8, 7.1, 8.6], "spread": [3.2, 2.5, 2.1]}}}, "fastest_reaction_by_r²SCAN+rVV10_at_250_C": {"equation": "O–H* + Mo(C₆H₆)₂ → O–Mo(C₆H₆)(C₆H₆·H)*", "doubts": ["Some of these results are doubtful; see the notes after them."], "sort": "addition of the face's O–H to its C₆H₆ ligand and its Mo", "lengths_at_its_top_Å": {"O–H, parting": 3.29, "H–C, forming": 2.34, "Mo–O, forming": 2.79}, "bader_charge_of_the_gas's_atoms_at_its_end_e": 0.84, "reaction_energy_eV": {"r²SCAN+rVV10": -1.01, "rev-vdW-DF2": -0.96, "optB88-vdW": -1.34, "HSE06-D3(BJ)": -0.91, "ωB97M-V": -0.94, "spread": "0.43 eV (43%)"}, "vibrations": "calculated", "log10_prefactor_per_second_at_250_C": 12.3, "notes_on_the_results": {"doubts": ["By r²SCAN+rVV10 at 250 °C its product mostly falls back, so its rate rests on the assumed further step, and would be higher if that is quicker.", "Another proposed path, which might be lower, came to nothing in DFT.", "Its reaction energy is that of a lower form of the product, to which no way was calculated."]}}, "other_reactions": [{"equation": "Mo(C₆H₆)₂ → Mo(C₆H₆)* + C₆H₆", "no_result": "DFT followed it, but its top, its product or its rate was unsound, so its values are left out. As calculated it wasn't clearly faster than those that are given, though it might be."}]}}, "inhibitor_on_the_clean_surfaces": {"TiN(100)": {"cell": "1.16 nm², 104 atoms before the gas, 3×3 k-points and 510 eV", "whole_molecule": {"held_by": "1 bond between its S and the face's Ti", "shortest_distances_Å": {"its S to the face's Ti": 2.68}, "bader_charge_of_the_bound_molecule_e": -0.04, "binding_energy_eV": {"r²SCAN+rVV10": -1.06, "rev-vdW-DF2": -0.93, "optB88-vdW": -1.07, "spread": "0.14 eV (13%)"}, "vibrations": "calculated", "desorption": {"log10_prefactor_per_second_at_250_C": 17.6, "log10_rate_constant_per_second": {"r²SCAN+rVV10": [6.0, 8.3, 9.8], "rev-vdW-DF2": [7.6, 9.6, 10.8], "optB88-vdW": [5.9, 8.2, 9.7], "spread": [1.7, 1.4, 1.1]}}}, "fastest_reaction_by_r²SCAN+rVV10_at_250_C": {"equation": "BuSH → SBu* + H*, by S–H scission, with the H going to the face's N", "doubts": ["Some of these results are doubtful; see the notes after them."], "sort": "scission of its S–H bond at the face's N", "lengths_at_its_top_Å": {"S–H, parting": 1.55, "H–N, forming": 1.45}, "bader_charge_of_the_gas's_atoms_at_its_end_e": -0.27, "vibrations": "calculated and estimated", "log10_prefactor_per_second_at_250_C": 13.4, "notes_on_the_results": {"doubts": ["By r²SCAN+rVV10 at 250 °C its H could return within a second, so its rate holds only if that H is carried off."]}}, "other_reactions": [{"equation": "BuSH → SBu* + H*, by S–H scission, on the face's metal atoms"}, {"equation": "BuSH → SH* + C₄H₉*"}]}, "SiO₂": {"cell": "1.45 nm², 101 atoms before the gas, 1×1 k-points and 540 eV", "whole_molecule": {"held_by": "2 hydrogen bonds between its S and the face's H", "shortest_distances_Å": {"its S to the face's H": 2.17}, "bader_charge_of_the_bound_molecule_e": 0.09, "binding_energy_eV": {"r²SCAN+rVV10": -0.94, "rev-vdW-DF2": -0.9, "optB88-vdW": -1.14, "HSE06-D3(BJ)": -1.03, "ωB97M-V": -0.94, "spread": "0.24 eV (26%)"}, "vibrations": "calculated", "desorption": {"log10_prefactor_per_second_at_250_C": 17.4, "log10_rate_constant_per_second": {"r²SCAN+rVV10": [7.6, 9.5, 10.8], "rev-vdW-DF2": [8.1, 9.9, 11.1], "optB88-vdW": [5.2, 7.5, 9.1], "HSE06-D3(BJ)": [6.5, 8.6, 10.0], "ωB97M-V": [7.6, 9.5, 10.8], "spread": [2.9, 2.4, 2.0]}}}, "fastest_reaction_by_r²SCAN+rVV10_at_250_C": {"equation": "OH* + BuSH → SBu* + H₂O", "sort": "condensation of its S–H with the face's O–H group", "lengths_at_its_top_Å": {"S–H, parting": 1.68, "Si–O, parting": 1.74, "H–O, forming": 1.16, "Si–S, forming": 2.47}, "desorption_barrier_of_the_by_product_eV": {"r²SCAN+rVV10": 0.2, "rev-vdW-DF2": 0.06, "optB88-vdW": 0.13, "HSE06-D3(BJ)": 0.06, "ωB97M-V": 0.17, "spread": "0.14 eV (70%)"}, "vibrations": "calculated", "log10_prefactor_per_second_at_250_C": 11.9}, "other_reactions": [{"equation": "BuSH → SBu* + H*, by S–H scission, opening one of the face's Si–O bonds", "notes_on_the_results": {"doubts": ["At 250 °C its product mostly falls back.", "A path with a saddle 0.12 eV lower was passed over, for its poorer product or its other stages."]}}]}}, "inhibitor_layers": {"TiN(100)": {"form": "a layer of C₄H₉S from BuSH, held by S–Ti bonds (BuSH → C₄H₉S* + ½ H₂)", "doubts": ["Some of these results are doubtful; see the notes after them."], "molecules_in_the_cell": 10, "molecules_per_nm2": 5.6, "height_Å": 7.6, "bonds_to_the_face": {"S–Ti": {"for_each_molecule": 1.8, "mean_Å": 2.59}}, "share_of_the_face_hidden_from_above": 1.0, "widest_opening_from_above_Å": 0.1, "widest_opening_with_one_missing_Å": 0.3, "energy_of_adding_the_first_eV": {"r²SCAN+rVV10": -1.57, "rev-vdW-DF2": -1.33, "optB88-vdW": -1.49, "spread": "0.24 eV (15%)"}, "loss_by_heat": {"equation": "C₄H₉S* → C₄H₉* + S*", "doubts": ["Like thiolates on this face pass their alkyl to a neighbour's S, over far lower tops. No such path was calculated here, so the layer may go sooner than this.", "Some of these results are doubtful; see the notes after them."], "reaction_energy_eV": {"r²SCAN+rVV10": 2.25, "rev-vdW-DF2": 2.47, "optB88-vdW": 2.38, "spread": "0.22 eV (10%)"}, "vibrations": "calculated and estimated", "notes_on_the_results": {"doubts": ["By r²SCAN+rVV10 at 250 °C its product mostly falls back, so its rate of crossing is an upper limit on its decomposing by this path.", "A stretch of its way has no located saddle, and a higher one may lie there.", "In C₄H₉S* → C₄H₉* + S* nothing was followed to the gas. Its products lie where the path ended, which may be far above their lowest places. So the molecule may decompose nearly as fast as it crosses that top.", "The layer is crowded, in that its weakest molecule gains up to 0.6 eV less than a lone one in r²SCAN+rVV10. Any one molecule's loss can relieve that, so a fast loss may only thin the layer."]}}, "loss_by_H₂": {"equation": "C₄H₉S* + H₂ → BuSH + H* (one of its paths)", "doubts": ["Some of these results are doubtful; see the notes after them."], "vibrations": "calculated", "notes_on_the_results": {"doubts": ["A stretch of its way has no located saddle, and a higher one may lie there.", "This is of H₂'s binding. No bound state of the whole molecule was found.", "The layer is crowded, in that its weakest molecule gains up to 0.6 eV less than a lone one in r²SCAN+rVV10. Any one molecule's loss can relieve that, so a fast loss may only thin the layer."]}}, "notes_on_the_results": {"doubts": ["The program warned of the cell with 8 molecules (density in vacuum).", "The program warned of the cell with 10 molecules (density in vacuum).", "The program warned of the cell with 11 molecules (density in vacuum)."]}}, "SiO₂": {"form": "a layer of C₄H₉S from BuSH, held by S–Si bonds, in place of some of the face's OH (BuSH + OH* → C₄H₉S* + H₂O)", "molecules_in_the_cell": 5, "molecules_per_nm2": 3.4, "height_Å": 3.5, "bonds_to_the_face": {"S–Si": {"for_each_molecule": 1.0, "mean_Å": 2.11}}, "share_of_the_face_hidden_from_above": 0.94, "widest_opening_from_above_Å": 1.6, "widest_opening_with_one_missing_Å": 2.4, "face's_protons_left_in_the_cell": {"O–H": 1}, "energy_of_adding_the_first_eV": {"r²SCAN+rVV10": 0.24, "rev-vdW-DF2": 0.19, "optB88-vdW": 0.06, "HSE06-D3(BJ)": 0.06, "ωB97M-V": 0.2, "spread": "0.18 eV (75%)"}, "notes_on_the_results": {"doubts": ["By r²SCAN+rVV10 this form wouldn't be taken up in 100 s at 100 Pa and then stay for a second, between 100 and 300 °C, so the layer may not form.", "At 200 °C, with the inhibitor at 100 Pa and what it gives off at 0.1 Pa, this layer's free energy is about 1.7 eV a cell above that of the clean face, by r²SCAN+rVV10 and a lone molecule's thermal terms. So it would fill only with more of the inhibitor, or less of that gas."]}}}, "precursor_on_a_full_layer": {"TiN(100)": {"cell": "1.78 nm², with 300 atoms in the slab and its layer, 2×2 k-points and a cutoff of 510 eV", "not_searched": ["The clean face's reaction Mo(C₆H₆)₂ → C₁₂H₁₁Mo* + H*, by C–H scission, with the H going to the face's N wasn't searched here."], "whole_molecule": {"held_by": "no bond or hydrogen bond, going by distances", "shortest_distances_Å": {"its C to an inhibitor's H": 2.92}, "height_of_its_Mo_above_the_undisturbed_layer's_highest_heavy_atom_Å": 4.8, "bader_charge_of_the_bound_molecule_e": 0.13, "binding_energy_eV": {"r²SCAN+rVV10": -0.35, "rev-vdW-DF2": -0.31, "optB88-vdW": -0.46, "spread": "0.15 eV (43%)"}, "vibrations": "estimated", "desorption": {"log10_rate_constant_per_second": {"r²SCAN+rVV10": ["at once", "at once", "at once"], "rev-vdW-DF2": ["at once", "at once", "at once"], "optB88-vdW": [12.3, "at once", "at once"]}}}, "notes_on_the_results": {"doubts": ["The search met a form of the layer that lies 0.61 eV below the one that it was given, and its energies count from that."]}}, "SiO₂": "It wasn't calculated, since this layer isn't shown to stay at any of these temperatures, by any of the methods."}, "precursor_on_a_layer_with_one_molecule_missing": {"SiO₂": "It wasn't calculated, since this layer isn't shown to stay at any of these temperatures, by any of the methods."}, "comparison": {"about": "These are calculated steps on ideal slabs, and no forecast of whether or where a film grows, even where the methods agree. A rule that we built on such steps called 22 of 50 published cases of selective deposition rightly (44%), where always saying “no selectivity” gets 25. What follows comes from the same states as the rates above. The precursor's uptake is how often an empty site gains it for at least a second. Where the bound molecule stays that long, every collision is assumed to count, less any that a calculated saddle before that state turns back. Otherwise it's the collisions times the chance of its likeliest reaction that leaves its central atom there. It has a range where a product can fall back or carry that atom off, or where the whole molecule, if it ignored its neighbours, would fill most sites but leaves within a second, as the further step that uses that state up takes a second or no time. Where r²SCAN+rVV10 has a by-product leave within that second, its calculated exit is the further step, and gives no range. By our own criterion the inhibitor stays where a lone molecule takes the layer's form within 100 s at 100 Pa, and then can't return to the gas within a second. A form that loses an H to a metal, or an acidic one to a bare metallic nitride's N or a metal's adsorbed O (whose hop to the metal is assumed), stays instead unless it's over 0.2 eV uphill in free energy, with that H adsorbed or gone as H₂ at 0.1 Pa, and always where we lack the H's energy. The layer is then taken to be complete, unless heat removes one of its molecules, or takes one over the top of a scission on a metal (other than a β hydrogen's), within a second, which may only thin it, and the precursor then has no rate. Nor has it where a form that wouldn't last crosses such a top, or loses one of two fragments other than H, sooner than it returns to the gas. Otherwise, where no form stays the surface is taken to be clean, though a few molecules may still break there, and where only another form does, whose layer wasn't calculated, the precursor has no rate. A layer is full by our own cut-off on what a further molecule gains, and a missing molecule's site is as it was before the inhibitor came. Further bonds, cross-links and reactions of a molecule's leftover ligands are left out, and only a few sorts of loss were searched. A form that has given off a by-product is assumed not to return, though on a hydroxylated oxide it might, by taking a neighbouring OH's proton.", "the_inhibitor's_fate": {"TiN(100)": {"note": "These leave out a possible way of decomposing, which wasn't searched.", "r²SCAN+rVV10": ["stays", "stays", "stays"], "rev-vdW-DF2": ["stays", "stays", "stays"], "optB88-vdW": ["stays", "stays", "stays"]}, "SiO₂": {"r²SCAN+rVV10": ["reacts too slowly to stay", "reacts too slowly to stay", "reacts too slowly to stay"], "rev-vdW-DF2": ["reacts too slowly to stay", "reacts too slowly to stay", "reacts too slowly to stay"], "optB88-vdW": ["reacts too slowly to stay", "reacts too slowly to stay", "reacts too slowly to stay"], "HSE06-D3(BJ)": ["reacts too slowly to stay", "reacts too slowly to stay", "reacts too slowly to stay"], "ωB97M-V": ["reacts too slowly to stay", "reacts too slowly to stay", "reacts too slowly to stay"]}}, "log10_of_the_precursor's_uptake_on_TiN(100)_over_that_on_SiO₂": {"without the inhibitor": {"r²SCAN+rVV10": ["-2.8 to 0.1", "-2.2 to 2.8", "-1.7 to 4.7"], "rev-vdW-DF2": ["-4.5 to -1.1", "-3.5 to 1.8", "-2.9 to 3.8"], "optB88-vdW": ["-7.0 to -3.7", "-6.0 to -0.2", "-5.0 to 2.1"], "spread": [4.2, 3.8, 3.3]}}, "at_250_C": {"the inhibitor": "By r²SCAN+rVV10, on TiN(100) the inhibitor stays, and on SiO₂ it reacts too slowly to stay. On TiN(100) the layer's form lasts only if the H that it loses is carried off. On TiN(100) the layer may decompose far sooner than calculated, by a scission that wasn't searched.", "without the inhibitor": "By r²SCAN+rVV10, on TiN(100) the precursor is taken up by reacting (Mo(C₆H₆)₂ → C₁₂H₁₁Mo* + H*, by C–H scission, on the face's metal atoms), at about 10^-2 s⁻¹. On SiO₂ the precursor is taken up by reacting (O–H* + Mo(C₆H₆)₂ → O–Mo(C₆H₆)(C₆H₆·H)*), at about 10^-5 s⁻¹, or at about 10^0 s⁻¹ if that product, which can fall back, is used up at once. On SiO₂ that reaction may have an easier way than the one that is given, so the rate may be too low. Its calculated uptake is left undecided between the two by all 3 methods."}}}